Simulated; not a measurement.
{"formula": "AgHg2AlTe4", "space_group": "I-42m", "property": "large polarons", "method": {"name": "r²SCAN+rVV10, by Fröhlich's model and Feynman's solution of it, from the band masses, the Born charges and the vibrations at Γ, with the response to a field in r²SCAN", "program": "dft", "known_error": "In our tests on six simple semiconductors and halides, the electrons' coupling lay within 20% of the value that follows from measurements in five (listed by Devreese, arXiv:cond-mat/0004497) and was half of it in CuCl (whose measured phonon we took from memory), and holes, edges of d or f bands and compounds of Pb, Bi or Po weren't tested."}, "notes": ["Spin–orbit coupling is left out. Where the edge is made of the p, d or f levels of Hg or Te, it can change a mass severalfold, and the other values change with the mass.", "Masses are in electron masses, at the polar phonons' energy from each band edge, and α is the Fröhlich coupling. The model leaves out short-range forces, which can trap a carrier whatever its α.", "The remaining notes are on the crystal's structure and ground state.", "The ground state's two gaps alone don't show whether spin–orbit coupling has inverted the bands.", "r²SCAN+rVV10 puts Cu's and Ag's filled d levels too high, so such a compound's gap is typically 0.6 to 1.1 eV too narrow, and can close.", "With spin–orbit coupling a gap in r²SCAN+rVV10 is usually too narrow, unless the bands are inverted, so it needn't be nearer the real one than the gap without."], "caution": "Some of these results are doubtful; see the notes after them.", "structure": {"cell": {"a": 6.433, "c": 12.531}, "sites": [["Ag", "2a", 0, 0, 0], ["Hg", "4d", 0, 0.5, 0.25], ["Al", "2b", 0, 0, 0.5], ["Te", "8i", 0.2401, 0.2401, 0.3834]], "relaxed_in": "r²SCAN+rVV10", "starting_structure": "a calculated one from the Alexandria database"}, "values": {"electron_frohlich_coupling": null, "electron_polaron_binding_meV": null, "electron_polaron_mass_m_e": null, "hole_frohlich_coupling": null, "hole_polaron_binding_meV": null, "hole_polaron_mass_m_e": null, "mean_longitudinal_polar_phonon_meV": null}, "ground_state": {"method": "r²SCAN+rVV10", "program": "dft", "energy_above_hull_meV_per_atom": 2, "magnetic_order": "none"}, "notes_on_the_results": {"notes": ["A polar vibration is so soft that the coupling depends on small errors in the forces. The lowest polar one lies at 20 cm⁻¹, and its kinetic energy is 36% Hg, 34% Te and 29% Ag. Adding (2.5 meV)² to the square of each vibration's energy changes the coupling by more than our limit of 8%.", "ε∞ is 10.50 and ε₀ is 17.2, and 1/ε∞ − 1/ε₀, as a mean over directions, is 0.0367. The longitudinal polar modes that screen most lie between 3 and 38 meV. One mean stands for them only roughly. Of all this, only ε∞ counts as a value.", "Electrons, at Γ: the conductivity mass is 0.055, and α uses ⟨√m⟩² = 0.055. Summed over the polar modes, α is 0.33, and with a mean phonon of 11 meV the length √(ħ/2mω) is 80.0 Å. The polaron is bound by 3.6 meV, and its mass is 0.058. None of these numbers for the electrons counts as a value, since they rest on that soft vibration.", "Holes, at Γ: the conductivity mass is 0.36, and α uses ⟨√m⟩² = 0.57, over 3 bands. Summed over the polar modes, α is 1.13, and with a mean phonon of 10 meV the length √(ħ/2mω) is 25.3 Å. The polaron is bound by 11.9 meV, and its mass is 0.50. With the band's anisotropy, the coupling is taken to add to the polaron's mass as α = 1.75 would in a round band. By direction and band, the masses run from about 0.048 to 2.7 or more, so one mass stands for them only roughly. None of these numbers for the holes counts as a value, since they rest on that soft vibration.", "With so narrow a calculated gap, ε∞ and a light band's mass can be far off, and the polarons' values with them."]}, "run_times": {"this_property": ["r²SCAN+rVV10 finite-difference Γ-point phonons with their ground state, 2 runs (8 atoms): 58 s (147 k-points) and 3.7 min (600 k-points) on 16 vCPUs (AMD EPYC).", "r²SCAN DFPT permittivity and Born charges with their ground state (8 atoms, 147 k-points, 147-point k-mesh for the density and further k-points of its own for the field's response): 45 s on 16 vCPUs (AMD EPYC).", "r²SCAN+rVV10 single point with band energies (8 atoms, 5×5×5 k-mesh, bands at 49 k-points): 21 s on 4 vCPUs (AMD EPYC).", "Together these used 89 vCPU-minutes."]}}